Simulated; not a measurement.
{"formula": "SrIrO4", "space_group": "C2/c", "property": "barrier to an ion's migration", "of": {"ion": "Sr", "charge": 2, "mechanism": "vacancy", "path": "the easiest that leads in all three directions"}, "method": {"name": "r²SCAN in a supercell, on paths from nudged elastic bands in the learned potential PET-OMat", "program": "The DFT code, with UPET 0.3.1 and ASE 3.30 for the paths", "known_error": "For doubly charged ions in magnets we have compared only two barriers with measurements, and r²SCAN+U was within the measured range for Co in CoO, and 0.4 eV above it for Ni in NiO, where half of that came from a saddle that ended in a higher electronic state."}, "notes": ["The barrier is the least energy, above the lowest form of one isolated vacancy, at which the hops that were found join into one network in three directions. The energy to make the vacancy, its binding to other defects, and zero-point motion are left out.", "The supercell has 72 atoms and repeats every 10.5 Å, with the crystal's lattice held. The vacancy is made by removing Sr²⁺, against a uniform background charge, so no polaron goes with it.", "The potential's own figures come from structures that the learned potential PET-OMat relaxed and DFT didn't. The potential was trained on PBE, and has no notion of charge.", "The search follows a limited number of forms and hops, and can miss a lower path.", "Fixed settings of the search for hops, unless a run says otherwise: BFGS relaxes the defect's forms to 0.015 eV/Å or for 150 steps, whichever comes first. Each hop is first relaxed halfway along, in up to 5 of the roomiest ways past the atoms in between. Only hops that may bear on a barrier, and a few more, get a band, by one of those ways. Another way gets one only if its middle lies below that band's top, so a lower way can be missed. A band starts with 5 to 9 images between its ends, and has springs of 1 eV/Å² and the improved tangent. FIRE moves it to 0.3 eV/Å or for 25 steps, and then, with its top image climbing and looser limits for the others, to 0.04 eV/Å or for 80 steps. A band that passes a resting place is split there. A top image that hasn't settled is then moved on its own, by BFGS. A hop is given up if its ends relax to other places, if over 0.12 eV/Å is left on its top image, or if an atom jumps over 2.2 Å between images. In a larger cell BFGS relaxes each form and saddle to 0.01 eV/Å or for 110 steps, with a saddle kept from moving along its unstable mode, or along its band if none is found. It counts as lost there if its fastest atom's distance to one of its 4 nearest neighbours changes by over 0.3 Å. Any band still running 120 minutes into the search is stopped, and so is any relaxation at 180 minutes.", "Fixed settings of the denser bands in PET-OMat: up to 12 hops that still have no saddle, and may decide the easiest path or the barrier that was asked for, get such bands from two starts, and keep the lower. Those have 7 to 35 images between their ends, whatever number the run has set, and springs of 5 eV/Å². FIRE moves them whole for up to 250 steps, and only then do their top images climb, by BFGS. They are given up 220 minutes into the search, and in this potential the search's other two limits on time are 180 minutes longer than usual.", "Fixed settings of DFT's correction of a hop: it takes up to 10 quasi-Newton steps, which start from the potential's force constants and move no atom over 0.2 Å. They end once the next is predicted to change the energy by under 0.02 eV, or 0.06 after the last that is allowed, and that change is added. A saddle whose first forces reach 0.15 eV/Å (rms) is also tested by a step off it, if any step is left.", "The values leave out spin–orbit coupling.", "The remaining notes are on the crystal's structure and ground state.", "The magnetic orders were compared without spin–orbit coupling, which is strong on Ir, and can change which is lowest.", "r²SCAN can choose the wrong magnetic order, or give one to a crystal that really has none."], "caution": "Some of these results are doubtful; see the notes after them.", "structure": {"cell": {"a": 5.438, "b": 13.1, "c": 5.071, "beta": 91.57}, "sites": [["Sr", "4e", 0, 0.1659, 0.25], ["Ir", "4e", 0, 0.4326, 0.25], ["O", "8f", 0.1864, 0.4551, 0.5762], ["O", "8f", 0.2239, 0.3346, 0.1533]], "relaxed_in": "r²SCAN", "starting_structure": "a calculated one from the Alexandria database"}, "values": {"barrier_in_all_three_directions_eV": 1.14, "hops_calculated_in_DFT": [{"between": "two Sr sites", "length_Å": 4.28, "saddle_above_the_lowest_form_eV": 0.71}, {"between": "two Sr sites", "length_Å": 5.03, "direction": "in the bc plane", "saddle_above_the_lowest_form_eV": 1.14}], "neighbours_of_the_moving_ion": {"at_the_limiting_saddle": "5 O at 2.38 to 2.76 Å, 3 more O at 2.79 to 3.20 Å and 4 Ir at 3.31 to 3.37 Å", "nearest_other_atom_there": "O at 3.45 Å", "nearest_O_there_had_they_not_moved": "1.83 to 2.80 Å", "nearest_O_when_it_is_on_its_lattice_site": "6 at 2.47 to 2.58 Å"}, "by_the_learned_potential_alone": {"barrier_in_all_three_directions_without_size_correction_eV": 1.63, "energies_along_the_limiting_hop_without_size_correction_eV": [0.0, 0.19, 0.77, 1.34, 1.63, 1.59, 1.53, 1.3, 0.72, 0.18, 0.01], "limiting_hop_bows_by_Å": 0.6}}, "ground_state": {"method": "r²SCAN", "program": "dft", "energy_above_hull_meV_per_atom": 22, "magnetic_order": "antiferromagnetic"}, "notes_on_the_results": {"notes": ["In PET-OMat the perfect supercell is slightly unstable: relaxed from small random shifts, its atoms end up to 0.54 Å from their sites, and its energy falls by 4.8 meV per atom, or 0.34 eV in all. The hops are those of the distorted supercell, with one of each kind standing for the rest.", "The barrier isn't corrected for the strain between the defect and its periodic copies, which is often worth 0.1 eV. The potential's correction, from a cell of 288 atoms (16.3 Å), wasn't applied, since the potential misses r²SCAN's energy for a form or saddle here by over 0.2 eV. With the larger cell's energies, the potential's own barrier would go from 1.63 to 1.74 eV. No elastic band was run there, and its forms and saddles were only relaxed again, so one of them may have turned into another. By a sum over point charges, the charge's interaction with its copies makes the barrier too high by about 2.0 eV divided by the static permittivity, which wasn't calculated.", "The supercell's net moment is 0.0 μB with the vacancy at rest, and 0.0 at the saddle. Each was started from one pattern of spins, and other states of the spins or orbitals, which weren't searched, could shift the barrier.", "On the potential's vacancy and saddle, r²SCAN found forces of 0.47 eV/Å (rms). Relaxing them in r²SCAN moved atoms by up to 0.67 Å. That took 3 steps for the vacancy and 10 steps for the saddle.", "Of 5 candidate hops, the potential has a finished band for each. With no correction for the cell's size, it has the limiting hop's top at 1.63 eV. The lowest hops that this calculation left to the potential are one of 5.44 Å along a, with its top at 1.22 eV; one of 4.37 Å, at 1.75 eV; one of 5.07 Å along c, at 1.91 eV.", "The easiest path, which crosses the crystal along [101], takes 0.71 eV, by a calculation that rests partly on structures which only the potential relaxed.", "To the potential this lattice is squeezed, with a mean pressure of 2.0 GPa, which can shift its own values. PET-OMat takes no spins as input, and learned mostly from parallel ones.", "In the supercell the potential has 0.95 eV for the saddle that limits its own easiest path, and on the same structures, with no atom moved, a second potential, MACE-MPA-0, has 0.74 eV.", "The remaining notes are on the crystal's structure and ground state.", "Another structure of this formula, one built by analogy with a form of SrUO₄, in space group Pbcm, lies 9 meV per atom below the crystal.", "Without a U, the gap in r²SCAN of a compound with moments on an open d shell can be several times too narrow."]}, "run_times": {"this_property": ["The learned potential PET-OMat, relaxations and nudged elastic bands for a vacancy's hops, then single points of the smaller cell in MACE-MPA-0 (71 atoms, at least 5 paths, minima and saddles relaxed again with 287 atoms): 30 min on 16 vCPUs (AMD EPYC).", "The learned potential PET-OMat, finite-difference Hessian to precondition DFT's steps, 3 runs (71 atoms): 31 to 78 s each on 4 vCPUs, summing to 2.8 min.", "r²SCAN single point, 20 runs (71 atoms, 4 k-points, spin-polarised, charged cell): 19 to 27 s each on 16 vCPUs (AMD EPYC), summing to 7.5 min.", "Together these used 10 vCPU-hours."]}}